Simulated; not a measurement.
{"material": "amorphous SiO₂/largely crystalline HfO₂ with an oxide layer of 75% B and 25% Ba", "family": "dipole layers between amorphous silica and largely crystalline hafnia", "design": {"dopant": "B", "codopant": "Ba", "share": 25}, "added_cations_1e14_per_cm2": {"B": 5.44, "Ba": 1.81}, "method": "Learned potentials made this structure. NEP89 quenched the two films, and PET-MAD relaxed them, and then, with every mass set to 25 u, melted the middle of the stack at 5000 K, held it at 3200 K for 4.5 ps, cooled it to 1400 K in 9 ps and then to 100 K, and relaxed it. r²SCAN at 500 eV (PAW, Γ point, dipole correction) then relaxed it for up to 12 steps, towards 0.12 eV/Å. Atoms tagged 0 stayed where the potentials put them, and those tagged 2 moved as one body. The undoped stacks' and crystalline oxides' values were calculated beforehand in the DFT code, with the same PAW files. A threshold shift is the vacuum step of a blank, which is the same stack with a layer of HfO₂, less this stack's.", "check_against_measurements": "This method missed its check: for six elements, differences between mean shifts were 0.32 V off, where 0.25 was allowed and predicting no change gives 0.44. That supports a large change's direction, and not its size. The other quantities are unchecked. No measured shift was compared for B. No measured shift was compared for Ba.", "limits": "There is no silicon channel, gate metal or fixed charge, and the layer was put at the interface by hand. The potentials have no explicit long-range electrostatics. PET-MAD's energies favour large dipoles more than r²SCAN's do, so it probably exaggerates differences between layers. The slab's free faces can set its gap. The melt's height is fixed by an assumed volume for each oxide, which the added thickness mostly repeats.", "note": "This is one small glass. Its step scatters from glass to glass by 0.6 to 1.2 V, depending on the layer, so only the mean of many is a prediction. A state's shares are as the DFT code divides it among the atoms, and another division would give other shares.", "zero_of_the_shifts": "The blank only adds HfO₂ to HfO₂, which should shift nothing, yet its vacuum step lies 0.26 ± 0.05 V from that of the stack with no layer, for an unknown cause. So the zero of these shifts is unsure by about that much, and those from the blank were mostly more negative than the measured ones.", "threshold_shift_of_all_cells_V": {"mean": -0.662, "standard_error": 0.083, "cells": 128, "mean_from_the_stack_with_no_layer": -0.397}, "r2SCAN": {"vacuum_step_hafnia_less_silica_eV": -0.676, "slab_gap_eV": 4.357, "highest_filled_state_shares": {"O": 0.95, "Si": 0.0, "Hf": 0.05, "B": 0.0, "Ba": 0.0}, "lowest_empty_state_shares": {"O": 0.38, "Si": 0.0, "Hf": 0.62, "B": 0.0, "Ba": 0.0}, "threshold_shift_V": -0.785, "largest_force_left_eV_per_angstrom": 0.095, "dopants": {"B": {"effective_coordination_number": 3.12, "oxygen_bond_angstrom": 1.392, "share_of_its_oxygens_on_Si": 0.18, "share_of_its_oxygens_on_Hf": 0.71}, "Ba": {"effective_coordination_number": 4.04, "oxygen_bond_angstrom": 2.69, "share_of_its_oxygens_on_Si": 0.29, "share_of_its_oxygens_on_Hf": 0.71}}, "Si_O_Si_bridges": 45, "oxygens_on_one_Si": 6, "O_O_bonds": 0}, "structure_from_the_learned_potentials": {"cell_angstrom": [10.5, 10.5, 29.0], "elements": "O Si O O O O O O O O O O O Si Si Si O O Si Si O O O O Si Si O Si Si O Si O Si O O O O Si O Si Si O O O Si O O O O O Si O O O O O O O Si O Si O Si O O Si Si Si Si O O O Hf O O Hf Hf O O O O O O O O O O O O Hf O O O Hf O Hf O O O O O O Hf O Hf O O Hf Hf Hf O O Hf O O O Hf Hf O O O O Hf O Hf Hf O Hf O Hf O Hf O O Hf Hf O O O Hf O O O Hf B Ba B O O O B O O B B O O Ba B O O O O", "tags": "0110011100010000110011011111000110010011100000101001011000011110001100111112112222211121222111121121222111221121222211221121212211222112221112121111111111111111111", "positions_angstrom": [[9.02, 7.674, 6.122], [8.213, 7.616, 12.156], [3.627, 7.636, 10.398], [6.569, 7.898, 8.732], [5.704, 0.952, 7.773], [3.94, 7.066, 14.602], [7.715, 6.068, 12.202], [2.578, 1.73, 9.829], [7.184, 9.766, 6.184], [5.627, 4.313, 5.556], [6.888, 3.154, 7.44], [1.248, 3.139, 11.578], [9.786, 10.264, 6.081], [10.114, 6.482, 6.46], [3.222, 9.884, 6.402], [6.782, 3.162, 5.812], [9.705, 7.748, 12.8], [1.621, 7.685, 13.569], [4.653, 4.762, 6.821], [9.652, 3.538, 6.096], [5.736, 5.912, 10.424], [1.073, 7.481, 10.913], [3.261, 10.345, 7.954], [5.737, 2.208, 9.826], [6.217, 5.465, 11.897], [2.278, 6.844, 9.983], [2.139, 9.729, 10.166], [0.645, 7.102, 12.425], [9.175, 4.836, 8.718], [6.327, 1.685, 5.322], [5.993, 0.391, 6.249], [7.148, 10.347, 9.96], [3.487, 9.179, 10.938], [0.166, 2.249, 5.955], [3.303, 5.57, 6.397], [0.467, 5.471, 12.425], [5.41, 5.811, 7.787], [2.508, 6.942, 6.814], [4.656, 10.202, 10.483], [5.384, 2.588, 12.568], [7.672, 8.926, 9.388], [2.224, 7.022, 8.406], [3.272, 8.268, 6.321], [9.987, 6.098, 8.052], [8.67, 9.215, 6.612], [1.891, 0.118, 5.78], [8.316, 8.126, 10.635], [4.352, 3.371, 7.658], [6.131, 1.218, 12.063], [10.084, 5.055, 5.649], [0.534, 0.724, 6.484], [9.966, 4.509, 10.115], [1.067, 7.062, 6.102], [3.623, 8.957, 12.528], [6.269, 3.88, 12.135], [8.748, 9.251, 8.234], [8.274, 3.358, 5.24], [9.363, 3.619, 7.679], [5.638, 2.512, 8.246], [3.889, 2.756, 11.974], [5.912, 0.707, 10.533], [5.498, 2.411, 14.196], [0.797, 4.577, 11.057], [4.597, 10.316, 5.682], [0.81, 0.624, 8.113], [6.348, 6.304, 8.987], [2.484, 2.057, 11.454], [3.128, 8.289, 13.909], [2.168, 0.381, 9.003], [7.698, 5.417, 8.982], [7.275, 8.561, 13.059], [2.095, 5.257, 10.317], [0.126, 7.965, 18.362], [6.638, 2.748, 16.48], [7.23, 8.755, 19.935], [1.938, 0.827, 23.327], [3.521, 2.267, 18.588], [2.055, 3.759, 17.976], [3.687, 7.225, 23.759], [3.687, 10.032, 23.699], [7.186, 10.034, 23.707], [7.189, 1.976, 23.758], [3.687, 4.783, 23.705], [9.543, 7.328, 16.695], [7.159, 3.811, 19.897], [5.333, 5.183, 15.036], [8.927, 4.83, 21.751], [3.38, 6.353, 19.32], [8.936, 7.551, 21.943], [8.936, 0.829, 23.329], [5.436, 10.078, 21.746], [1.051, 0.009, 16.056], [1.997, 0.955, 18.305], [5.42, 9.927, 19.424], [10.428, 8.865, 20.133], [1.938, 6.077, 23.332], [8.75, 6.984, 19.221], [3.156, 9.434, 15.008], [8.926, 10.078, 21.745], [8.726, 2.49, 13.969], [7.185, 4.785, 23.713], [5.436, 4.829, 21.75], [5.438, 0.828, 23.331], [4.901, 3.894, 17.945], [5.388, 4.975, 19.594], [0.48, 6.053, 18.963], [3.687, 1.973, 23.757], [0.188, 3.414, 22.231], [0.154, 1.162, 17.363], [1.893, 4.878, 19.664], [1.935, 4.825, 21.749], [7.662, 10.133, 14.756], [3.689, 8.663, 22.228], [1.938, 2.299, 21.94], [5.437, 7.55, 21.946], [1.935, 10.074, 21.744], [4.772, 3.49, 15.895], [9.14, 5.039, 19.576], [0.185, 10.033, 23.697], [0.188, 7.225, 23.757], [8.816, 4.183, 17.849], [7.091, 0.674, 19.003], [0.188, 8.662, 22.227], [9.487, 1.601, 19.106], [7.187, 3.419, 22.234], [8.867, 10.258, 19.649], [7.189, 7.227, 23.76], [3.688, 3.414, 22.231], [0.197, 3.834, 20.161], [7.775, 2.449, 18.166], [0.189, 1.974, 23.756], [8.936, 6.08, 23.334], [5.44, 2.301, 21.945], [4.668, 9.592, 17.67], [7.432, 1.588, 14.979], [5.438, 6.078, 23.335], [8.937, 2.302, 21.943], [0.186, 4.784, 23.702], [8.783, 1.561, 16.563], [3.019, 10.247, 16.79], [3.635, 3.742, 20.128], [1.937, 7.548, 21.942], [4.508, 1.111, 19.719], [7.187, 8.668, 22.231], [7.534, 8.84, 14.4], [0.192, 0.442, 13.717], [3.156, 7.744, 19.163], [2.798, 3.994, 15.74], [7.388, 8.027, 17.584], [0.695, 2.918, 16.24], [7.447, 7.523, 18.95], [2.213, 8.229, 18.237], [7.748, 7.79, 15.245], [4.833, 6.124, 14.2], [1.84, 3.569, 16.582], [9.769, 9.801, 17.916], [5.157, 6.166, 12.872], [9.423, 4.671, 15.21], [8.246, 7.751, 16.563], [6.424, 6.534, 19.2], [3.848, 8.585, 20.009], [3.925, 1.628, 16.669], [2.11, 0.843, 12.375]]}, "structure_after_r2SCAN": {"cell_angstrom": [10.5, 10.5, 29.0], "elements": "O Si O O O O O O O O O O O Si Si Si O O Si Si O O O O Si Si O Si Si O Si O Si O O O O Si O Si Si O O O Si O O O O O Si O O O O O O O Si O Si O Si O O Si Si Si Si O O O Hf O O Hf Hf O O O O O O O O O O O O Hf O O O Hf O Hf O O O O O O Hf O Hf O O Hf Hf Hf O O Hf O O O Hf Hf O O O O Hf O Hf Hf O Hf O Hf O Hf O O Hf Hf O O O Hf O O O Hf B Ba B O O O B O O B B O O Ba B O O O O", "tags": "0110011100010000110011011111000110010011100000101001011000011110001100111112112222211121222111121121222111221121222211221121212211222112221112121111111111111111111", "positions_angstrom": [[9.02, 7.674, 6.122], [8.117, 7.708, 12.165], [3.509, 7.666, 10.507], [6.569, 7.898, 8.732], [5.704, 0.952, 7.773], [3.887, 7.389, 14.654], [7.497, 6.209, 12.335], [2.524, 1.754, 9.796], [7.184, 9.766, 6.184], [5.627, 4.313, 5.556], [6.888, 3.154, 7.44], [1.121, 3.149, 11.561], [9.786, 10.264, 6.081], [10.114, 6.482, 6.46], [3.222, 9.884, 6.402], [6.782, 3.162, 5.812], [9.59, 7.71, 12.844], [1.579, 7.67, 13.466], [4.653, 4.762, 6.821], [9.652, 3.538, 6.096], [5.681, 5.994, 10.415], [0.912, 7.493, 10.852], [3.261, 10.345, 7.954], [5.74, 2.211, 9.821], [6.021, 5.597, 11.94], [2.187, 6.884, 9.996], [2.101, 9.751, 10.168], [0.532, 7.126, 12.391], [9.175, 4.836, 8.718], [6.327, 1.685, 5.322], [5.993, 0.391, 6.249], [7.124, 10.346, 10.015], [3.43, 9.232, 10.988], [0.166, 2.249, 5.955], [3.303, 5.57, 6.397], [0.381, 5.494, 12.405], [5.41, 5.811, 7.787], [2.508, 6.942, 6.814], [4.622, 10.218, 10.49], [5.192, 2.703, 12.522], [7.66, 8.936, 9.393], [2.224, 7.022, 8.406], [3.272, 8.268, 6.321], [9.987, 6.098, 8.052], [8.67, 9.215, 6.612], [1.891, 0.118, 5.78], [8.312, 8.102, 10.616], [4.352, 3.371, 7.658], [5.989, 1.324, 12.09], [10.084, 5.055, 5.649], [0.534, 0.724, 6.484], [9.913, 4.506, 10.119], [1.067, 7.062, 6.102], [3.558, 9.132, 12.584], [6.072, 4.008, 12.142], [8.748, 9.251, 8.234], [8.274, 3.358, 5.24], [9.363, 3.619, 7.679], [5.638, 2.512, 8.246], [3.744, 2.866, 11.844], [5.878, 0.727, 10.571], [5.099, 2.561, 14.146], [0.732, 4.615, 11.06], [4.597, 10.316, 5.682], [0.81, 0.624, 8.113], [6.348, 6.304, 8.987], [2.375, 2.084, 11.408], [2.934, 8.482, 13.924], [2.168, 0.381, 9.003], [7.698, 5.417, 8.982], [7.218, 8.818, 12.902], [2.031, 5.29, 10.33], [-0.493, 8.285, 18.28], [5.996, 2.838, 16.509], [6.563, 9.049, 19.833], [1.254, 1.16, 23.237], [2.884, 2.569, 18.5], [1.405, 4.074, 17.835], [3.003, 7.558, 23.669], [3.003, 10.366, 23.61], [6.502, 10.367, 23.617], [6.505, 2.309, 23.668], [3.004, 5.116, 23.615], [8.918, 7.617, 16.629], [6.496, 4.103, 19.831], [5.006, 5.323, 15.028], [8.243, 5.163, 21.661], [2.746, 6.662, 19.244], [8.252, 7.884, 21.854], [8.252, 1.162, 23.24], [4.752, 10.411, 21.656], [0.468, 0.277, 16.001], [1.385, 1.235, 18.269], [4.784, 10.251, 19.373], [9.804, 9.186, 20.046], [1.254, 6.41, 23.242], [8.132, 7.353, 19.136], [2.651, 9.623, 14.988], [8.242, 10.411, 21.656], [8.195, 2.854, 14.011], [6.501, 5.118, 23.623], [4.752, 5.162, 21.66], [4.754, 1.161, 23.241], [4.275, 4.183, 17.846], [4.712, 5.297, 19.494], [-0.173, 6.371, 18.857], [3.003, 2.306, 23.667], [-0.496, 3.747, 22.142], [-0.43, 1.424, 17.321], [1.214, 5.176, 19.554], [1.251, 5.158, 21.659], [7.357, 10.403, 14.63], [3.005, 8.996, 22.139], [1.254, 2.632, 21.85], [4.754, 7.883, 21.856], [1.251, 10.407, 21.654], [4.241, 3.66, 15.825], [8.455, 5.4, 19.507], [-0.499, 10.366, 23.607], [-0.496, 7.558, 23.667], [8.137, 4.52, 17.791], [6.463, 0.985, 18.982], [-0.496, 8.995, 22.138], [8.882, 1.879, 19.068], [6.503, 3.752, 22.144], [8.23, 10.551, 19.572], [6.505, 7.56, 23.67], [3.004, 3.747, 22.141], [-0.487, 4.177, 20.063], [7.155, 2.746, 18.176], [-0.495, 2.307, 23.666], [8.252, 6.413, 23.245], [4.756, 2.634, 21.856], [4.076, 9.876, 17.62], [6.981, 1.81, 14.984], [4.754, 6.412, 23.245], [8.254, 2.635, 21.853], [-0.498, 5.117, 23.613], [8.233, 1.911, 16.57], [2.413, 10.473, 16.746], [2.954, 4.05, 20.025], [1.253, 7.881, 21.852], [3.908, 1.461, 19.62], [6.503, 9.001, 22.142], [7.231, 9.116, 14.263], [-0.031, 1.276, 13.698], [2.532, 8.05, 19.081], [2.273, 4.215, 15.614], [6.744, 8.326, 17.479], [0.149, 3.141, 16.07], [6.81, 7.839, 18.854], [1.609, 8.543, 18.136], [7.175, 8.075, 15.144], [4.616, 6.331, 14.209], [1.273, 3.825, 16.436], [9.121, 10.099, 17.823], [4.91, 6.301, 12.86], [8.731, 5.064, 15.266], [7.625, 8.05, 16.482], [5.833, 6.798, 19.111], [3.194, 8.907, 19.931], [3.277, 1.878, 16.581], [1.991, 0.909, 12.366]]}, "run_times": ["melt and quench of 2 cells with the learned potential PET-MAD, 64 runs (163 atoms): 2,264 to 5,945 s each on 4 vCPUs (AMD EPYC, Intel Xeon).", "r²SCAN relaxation, 128 runs (163 atoms): 100 to 1,123 s each on 16 vCPUs (AMD EPYC, Intel Xeon).", "HSE06 single point, 4 runs (163 atoms): 363 to 443 s each on 16 vCPUs (AMD EPYC)."]}